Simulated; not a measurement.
{"formula": "CsCdAlF6", "space_group": "Imma", "property": "spin–orbit splittings at the band edges", "method": {"name": "r²SCAN with spin–orbit coupling", "program": "dft", "known_error": "In our tests on 11 semiconductors with no atom heavier than tellurium, r²SCAN's split-off energies were typically 5% under the measured ones (in Carrier and Wei, arXiv:cond-mat/0403409), while its gaps are usually too narrow, and its spin splittings have had only one test against measurement (Sakano et al., arXiv:1205.3005)."}, "notes": ["The bands, and so the gap, were made self-consistent with spin–orbit coupling, with no atom moved.", "The crystal has an inversion, which with time reversal keeps every level twofold, so no band's spins are split.", "The remaining notes are on the crystal's structure and ground state.", "The gap of a halide in r²SCAN is typically 25 to 35% too narrow, by our tests."], "structure": {"cell": {"a": 7.248, "b": 7.657, "c": 10.259}, "sites": [["Cs", "4e", 0, 0.25, 0.6048], ["Cd", "4a", 0, 0, 0], ["Al", "4c", 0.25, 0.25, 0.25], ["F", "4e", 0, 0.25, 0.261], ["F", "4e", 0, 0.25, 0.8987], ["F", "16j", 0.2402, 0.0841, 0.1261]], "relaxed_in": "r²SCAN", "starting_structure": "a calculated one from the Alexandria database"}, "values": {"r²SCAN_gap_without_the_coupling_eV": 5.45, "r²SCAN_gap_with_the_coupling_eV": 5.45, "valence_top_at": "Γ", "conduction_bottom_at": "Γ", "valence_spin_splitting_meV": 0, "valence_spin_splitting_coefficient_α_eV_Å": 0, "conduction_spin_splitting_meV": 0, "conduction_spin_splitting_coefficient_α_eV_Å": 0}, "ground_state": {"method": "r²SCAN", "program": "dft", "energy_above_hull_meV_per_atom": 0, "magnetic_order": "none"}, "notes_on_the_results": {"notes": ["Without the coupling, neither edge is a threefold level that lies clear of the other bands, so no split-off energy is given."]}, "run_times": {"this_property": ["r²SCAN+SOC single point with band energies (18 atoms, 45 k-points, with a search for the band edges over many further k-points): 32 s on 16 vCPUs (Intel Xeon)."]}}